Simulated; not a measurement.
{"formula": "BiCuPdSe3", "space_group": "P2_12_12_1", "property": "point defect", "of": {"defect": "N on Se's site", "site": ["Se", "4a", 0.2331, 0.6331, 0.9142]}, "method": {"name": "HSE06 supercell at one k-point, with the atoms held where r²SCAN left them after a search in PBEsol, and corrected for its size", "program": "VASP 6.6.1, with our DFT code for the band gap and the permittivities, our DFT code for the step to the valence-band top, and pydefect 0.10.1 for the correction", "known_error": "Only two deep acceptors' levels were checked, which were 0.06 and 0.13 eV deeper than measured. Any check of this hybrid's levels against measurement, here or in the notes, used r²SCAN's step from the supercell's highest filled level to the valence-band top. None was repeated with the hybrid's own step, which is used here. That step is calculated in our DFT code, and is taken to be the same in VASP."}, "notes": ["Charges from +1 to −1 were calculated, in a supercell of 48 atoms whose images lie 9.5 Å apart. There, at one mean-value k-point, away from Γ, VASP relaxed twelve defect structures with PBEsol, and then, with r²SCAN, the best at each charge that the defect held. A relaxation stops, often at its first step in the second functional, once it is predicted to gain under 4 meV more in the first or 8 meV in the second, and that gain is counted. One that runs out of steps may have up to 50 meV left. The size correction (after Kumagai and Oba) uses a static permittivity of 29 to 35 by axis, from our DFT code's perturbation theory with r²SCAN. That functional gives this crystal a direct gap of only 0.53 eV, so the permittivity is a rough one, from a coarse k-mesh that avoids the points of high symmetry. Of three sites it is on the one that is lowest at a charge of −1, by 0.07 and 0.14 eV in PBEsol. Its other charges were started only there, and on another site its levels may differ.", "Only the nearest neighbours are listed, so longer bonds may be left out.", "The remaining notes are on the crystal's structure and ground state.", "r²SCAN puts Cu's and Ag's filled d levels too high, so such a compound's gap is typically 0.6 to 1.1 eV too narrow, and can close."], "caution": "Some of these results are doubtful; see the notes after them.", "structure": {"cell": {"a": 5.125, "b": 8.054, "c": 13.437}, "sites": [["Bi", "4a", 0.0879, 0.1216, 0.1326], ["Cu", "4a", 0.0301, 0.1147, 0.4393], ["Pd", "4a", 0.0068, 0.6342, 0.7503], ["Se", "4a", 0.2284, 0.1331, 0.9124], ["Se", "4a", 0.2331, 0.6331, 0.9142], ["Se", "4a", 0.2463, 0.3822, 0.7026]], "relaxed_in": "r²SCAN", "starting_structure": "a measured one from the Crystallography Open Database"}, "values": {"host_band_gap_eV": 1.0, "stable_charges": [0, -1], "transition_levels": [{"charges": "0/-1", "above_valence_band_eV": null, "below_conduction_band_eV": null}]}, "ground_state": {"method": "r²SCAN", "program": "our DFT code", "energy_above_hull_meV_per_atom": 0, "magnetic_order": "none"}, "notes_on_the_results": {"notes": ["VASP then ran HSE06 on three of the defect's structures and on the perfect cell, with the atoms held. Those are the states that were stable in r²SCAN or might become so, and the hybrid hasn't tested any other charge. The valence-band top is the perfect cell's highest level, moved by HSE06's own step from its k-point to the true top, and the gap of 1.0 eV is HSE06's by our DFT code. These values leave out spin–orbit coupling, which narrows the ground state's gap by 0.09 eV. The step from the perfect cell's highest filled level to the valence-band top is 0.14 eV, by two HSE06 runs in our DFT code on r²SCAN's structures: the perfect supercell at its one k-point, and the crystal's own cell on a k-mesh. Having only one k-point shifts that level, usually downwards through the exact exchange, and counting the step from it cancels that error.", "A carrier that is widely spread in r²SCAN isn't shown to be localised in the hybrid. In so small a cell its exchange with itself and the size correction then make its level too deep, so that isn't settled. In our tests such acceptors came out 0.15 to 0.35 eV deeper than measured.", "As the Fermi level rises through the gap, the defect's charge goes from 0 to −1. (0/−1) isn't settled, and came out 0.29 eV above the valence-band top and 0.71 eV below the conduction-band bottom. No positive state was found to be stable in the gap (though the crossing (+1/0) lies only 0.34 eV inside the valence band).", "At a charge of −1, it has 2 Cu at 1.92 Å, 1 Pd at 2.14 Å and 1 Bi at 2.20 Å, where Se had 2 Cu at 2.39 Å, 1 Pd at 2.49 Å and 1 Bi at 2.81 Å. At a charge of 0, with one unpaired electron and 63% of the atoms' spin on two Cu and one N, it has 2 Cu at 1.92 Å, 1 Pd at 2.12 Å and 1 Bi at 2.20 Å, where Se had 2 Cu at 2.39 Å, 1 Pd at 2.49 Å and 1 Bi at 2.81 Å.", "At a charge of −1, HSE06 leaves a force of 0.7 eV/Å, net of any in the perfect cell, on an atom, so that state might gain up to some tenths of an eV by relaxing.", "The remaining notes are on the crystal's structure and ground state.", "The ground state's band edges weren't searched for again with spin–orbit coupling, so its gap with that may be too wide."]}, "run_times": {"this_property": ["Our DFT code, HSE06 single point with band energies (24 atoms, 30 k-points, bands at 9 k-points): 12 min on 32 vCPUs (AMD EPYC).", "Our DFT code, r²SCAN single point with band energies (24 atoms, 54 k-points, bands at 4 k-points): 23 s on 16 vCPUs (AMD EPYC).", "Our DFT code, r²SCAN DFPT permittivity and Born charges with their ground state (24 atoms, 30 k-points): 36 min on 16 vCPUs (AMD EPYC).", "Our DFT code, r²SCAN DFPT Γ-point phonons with their ground state (24 atoms, 30 k-points): 6.2 h on 16 vCPUs (AMD EPYC).", "pydefect, finite-size charge corrections, 13 runs: 2 to 3 s each on 4 vCPUs (AMD EPYC), summing to 33 s.", "Our DFT code, HSE06 single point of the perfect supercell for the step to the valence-band top (48 atoms, 1 k-point): 78 s on 16 vCPUs (Intel Xeon).", "Our DFT code, HSE06 single point with band edges for the step to the valence-band top (24 atoms, 30 k-points): 3.1 min on 16 vCPUs (Intel Xeon).", "Its runs, timed or not, include those on the perfect crystal, and the semilocal search for the defect's structures."]}}